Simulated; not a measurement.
{"formula": "MoPt6Cu", "space_group": "P4/mmm", "property": "relaxed structure and formation energy", "method": {"name": "r²SCAN", "program": "our DFT code", "known_error": "On alloys and other crystals with few anions or none in our tests, it missed measured formation enthalpies by 0.05 eV per atom and volumes by 1.5% on average. Its competing phases and elements may have used any of our builds. Put on one zero, their energies agreed within 0.13 meV per atom in nine of ten, but about one magnetic run in fifty ended in another state."}, "notes": ["A learned potential took the relaxation's first steps, and DFT finished it. No distortion of lower symmetry was looked for, except any that an order of spins or orbitals brings, so the crystal may be unstable against one.", "The values with spin–orbit coupling rest on a further run, with no atom moved and the spins started along c. All the others leave it out. In our tests on six compounds, our DFT code and VASP differed by 0.01 eV per atom on average in the coupling's effect on the formation energy.", "The hull is built from a list of measured and predicted phases of these elements, in the same method. Most of those were relaxed by a learned potential and then loosely by DFT, which in a few left the potential's cell as it was.", "In our tests the cohesive energies of 22 transition metals missed by 0.4 eV per atom on average, and a compound carries its elements' errors in proportion.", "The states at the Fermi level are averaged over about 0.1 eV.", "A label such as Pt1 counts that element's sites, in the structure's order.", "The formation energy is relative to bcc Mo, fcc Pt and fcc Cu."], "caution": "Some of these results are doubtful; see the notes after them.", "values": {"formation_energy_eV_per_atom": -0.244, "energy_above_hull_meV_per_atom": 19, "cohesive_energy_eV_per_atom": 5.7, "band_gap_eV": 0.0, "states_at_fermi_level_per_eV_per_atom": 0.75, "unenhanced_sommerfeld_coefficient_mJ_per_K2_per_mol_of_atoms": 1.77, "density_g_per_cm3": 18.65, "volume_Å3_per_atom": 14.8, "magnetic_order": "antiferromagnetic", "kind_of_order_is_decided_in_this_method": false, "net_moment_μB_per_formula_unit": 0.0, "formation_energy_with_spin_orbit_eV_per_atom": -0.23, "band_gap_with_spin_orbit_eV": 0.0, "states_at_fermi_level_with_spin_orbit_per_eV_per_atom": 0.74, "dimensions_of_bonding": 3, "is_polar": false, "nearest_neighbours_Å": {"Mo–Pt": 2.74, "Pt–Pt": 2.74, "Pt–Cu": 2.75}, "neighbours": {"Mo": "12 Pt (8 at 2.74 and 4 at 2.77 Å) [cuboctahedron]", "Pt1": "8 Pt at 2.74 Å and 4 Mo at 2.77 Å [cuboctahedron]", "Pt2": "8 Pt at 2.75 Å and 4 Cu at 2.77 Å [cuboctahedron]", "Pt3": "2 Mo at 2.74 Å, 8 Pt (2 at 2.74, 2 at 2.75 and 4 at 2.77 Å) and 2 Cu at 2.75 Å [cuboctahedron]", "Cu": "12 Pt (8 at 2.75 and 4 at 2.77 Å) [cuboctahedron]"}, "shortest_distances_of_other_pairs_Å": {"Mo–Cu": 3.86, "Mo–Mo": 3.92, "Cu–Cu": 3.92}, "lowest_mixture_of_other_formulas": [{"formula": "MoPt4", "space_group": "I4/m", "share_of_atoms": 0.625, "formation_energy_eV_per_atom": -0.279, "structure_is_by_analogy": true}, {"formula": "Pt3Cu", "space_group": "Cmmm", "share_of_atoms": 0.25, "formation_energy_eV_per_atom": -0.141, "structure_is_from": "Alexandria"}, {"formula": "PtCu", "space_group": "R-3m", "share_of_atoms": 0.125, "formation_energy_eV_per_atom": -0.184, "structure_is_from": "the Materials Project"}], "energy_above_that_mixture_meV_per_atom": -11}, "structure": {"cell": {"a": 3.919, "c": 7.71}, "sites": [["Mo", "1a", 0, 0, 0], ["Pt", "1c", 0.5, 0.5, 0], ["Pt", "1d", 0.5, 0.5, 0.5], ["Pt", "4i", 0, 0.5, 0.2492], ["Cu", "1b", 0, 0, 0.5]], "relaxed_in": "r²SCAN", "before_relaxation": {"source": "a calculated one from the Open Quantum Materials Database", "space_group": "P4/mmm", "cell": {"a": 3.948, "c": 7.773}, "sites": [["Mo", "1a", 0, 0, 0], ["Pt", "1c", 0.5, 0.5, 0], ["Pt", "1d", 0.5, 0.5, 0.5], ["Pt", "4i", 0, 0.5, 0.2485], ["Cu", "1b", 0, 0, 0.5]]}}, "notes_on_the_results": {"notes": ["The crystal lies 19 meV per atom above another structure of this formula, one built by analogy with a form of UPt₆Cu, in space group P4/mmm too but with its atoms arranged differently. That structure has a formation energy of −0.263 eV per atom and 14.8 Å³ per atom, and is listed with 8 atoms in its primitive cell. On its own mesh of k-points, that structure's gap is zero in r²SCAN.", "The relaxed crystal is itself among the listed phases, one from OQMD.", "The magnetic order is undecided, since the lowest states are too close to rank with confidence. DFT often gives a metal weak moments that the real one lacks, so this one's may not be real."]}, "run_times": {"relaxation_and_ground_state": ["The learned potential PET-MAD, first guess at the structure, which DFT may not use (8 atoms): 9 s on 4 vCPUs (Intel Xeon).", "Our DFT code, r²SCAN single point, 11 runs: from 9 s (8 atoms, 64 k-points, spin-polarised) to 45 s (16 atoms, 150 k-points, spin-polarised, light settings) on 4 vCPUs (AMD EPYC), summing to 4.0 min.", "Our DFT code, r²SCAN single point, 3 runs (16 atoms, spin-polarised): from 19 s (150 k-points, light settings) to 30 s (192 k-points, light settings) on 16 vCPUs (AMD EPYC), summing to 78 s.", "Our DFT code, r²SCAN relaxation (8 atoms, 300 k-points, spin-polarised, 4 steps): 10 s on 16 vCPUs (AMD EPYC).", "Our DFT code, r²SCAN single point with band energies (16 atoms, 392 k-points, bands at 111 k-points, spin-polarised): 44 s on 16 vCPUs (AMD EPYC).", "Our DFT code, r²SCAN single point with density of states (16 atoms, 98 k-points, 784-point k-mesh for the density of states, spin-polarised): 26 s on 16 vCPUs (AMD EPYC).", "Our DFT code, r²SCAN+SOC single point with density of states (16 atoms, 98 k-points, 784-point k-mesh for the density of states): 81 s on 16 vCPUs (AMD EPYC).", "Together these used 81 vCPU-minutes."]}}